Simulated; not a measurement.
{"formula": "YCuTe2", "space_group": "Pnma", "property": "relaxed structure and formation energy", "method": {"name": "r²SCAN+rVV10", "program": "dft"}, "notes": ["A learned potential took the relaxation's first steps, and DFT finished it. No distortion of lower symmetry was looked for, except any that an order of spins or orbitals brings, so the crystal may be unstable against one.", "The values with spin–orbit coupling rest on a further run, with no atom moved. All the others leave it out.", "The hull is built from a list of measured and predicted phases of these elements, in the same method. Most of those were relaxed by a learned potential and then loosely by DFT, which in a few left the potential's cell as it was.", "In our tests the cohesive energies of 22 transition metals missed by 0.4 eV per atom on average, and a compound carries its elements' errors in proportion.", "A label such as Te1 counts that element's sites, in the structure's order.", "The formation energy is relative to hcp Y (ferromagnetic in r²SCAN+rVV10, unlike the real metal; the moments lower that metal by about 40 meV per Y atom), fcc Cu and trigonal Te.", "r²SCAN+rVV10 puts Cu's and Ag's filled d levels too high, so such a compound's gap is typically 0.6 to 1.1 eV too narrow, and can close.", "With spin–orbit coupling a gap in r²SCAN+rVV10 is usually too narrow, so it needn't be nearer the real one than the gap without."], "structure": {"cell": {"a": 14.896, "b": 4.314, "c": 6.944}, "sites": [["Y", "4c", 0.1241, 0.25, 0.0131], ["Cu", "4c", 0.4514, 0.25, 0.8434], ["Te", "4c", 0.2872, 0.25, 0.7387], ["Te", "4c", 0.453, 0.25, 0.2319]], "relaxed_in": "r²SCAN+rVV10", "before_relaxation": {"source": "a guess, made by putting other elements into another crystal's structure, and relaxing or resizing it with learned potentials", "space_group": "Pnma", "cell": {"a": 14.997, "b": 4.37, "c": 6.939}, "sites": [["Y", "4c", 0.1253, 0.25, 0.0107], ["Cu", "4c", 0.4516, 0.25, 0.8429], ["Te", "4c", 0.2886, 0.25, 0.7381], ["Te", "4c", 0.4545, 0.25, 0.2352]]}}, "values": {"formation_energy_eV_per_atom": -1.039, "energy_above_hull_meV_per_atom": 38, "cohesive_energy_eV_per_atom": 4.41, "band_gap_eV": 0.79, "gap_is_direct": true, "least_direct_gap_eV": 0.79, "density_g_per_cm3": 6.07, "volume_Å3_per_atom": 27.89, "magnetic_order": "none", "formation_energy_with_spin_orbit_eV_per_atom": -1.03, "band_gap_with_spin_orbit_eV": 0.58, "least_direct_gap_with_spin_orbit_eV": 0.59, "dimensions_of_bonding": 3, "is_polar": false, "nearest_neighbours_Å": {"Cu–Te": 2.55, "Y–Te": 2.97}, "neighbours": {"Y": "6 Te at 2.97 to 3.13 Å and 2 Cu at 3.34 Å [YTe₆ octahedron, angles 84 to 94°]", "Cu": "4 Te (1 at 2.55, 2 at 2.64 and 1 at 2.70 Å) and 2 Y at 3.34 Å [CuTe₄ tetrahedron, angles 101 to 117°]", "Te1": "1 Cu at 2.55 Å and 3 Y (2 at 2.97 and 1 at 3.09 Å)", "Te2": "3 Cu (2 at 2.64 and 1 at 2.70 Å) and 3 Y (1 at 3.10 and 2 at 3.13 Å)"}, "shortest_distances_of_other_pairs_Å": {"Cu–Cu": 3.39}, "lowest_mixture_of_other_formulas": [{"formula": "Y2Te3", "space_group": "Fddd", "share_of_atoms": 0.625, "formation_energy_eV_per_atom": -1.685, "structure_is_from": "the Materials Project"}, {"formula": "Cu7Te4", "space_group": "P-3m1", "share_of_atoms": 0.344, "formation_energy_eV_per_atom": -0.071, "structure_is_from": "OQMD"}, {"formula": "Cu", "share_of_atoms": 0.031}], "energy_above_that_mixture_meV_per_atom": 38}, "measured": ["Measured on YCuTe2 (low-temperature trigonal, P-3m1): band gap 0.6 eV (ceramic)."], "notes_on_the_results": {"notes": ["Through its 6 Te, Y shares edges with 4 Y and 3 Cu, and corners with 4 Y (Y–Te–Y 132°) and 6 Cu. Through its 4 Te, Cu shares edges with 3 Y and 2 Cu, and corners with 6 Y and 2 Cu (Cu–Te–Cu 110°).", "Another structure of this formula, one from the Materials Project in space group P2/m, lies 16 meV per atom below the crystal. That structure has a formation energy of −1.055 eV per atom and 27.5 Å³ per atom, and is listed with 8 atoms in its primitive cell. On its own mesh of k-points, that structure's gap is 0.5 eV in r²SCAN+rVV10 (a full calculation, which looks between those k-points, may find it up to 1 eV narrower, or closed).", "The relaxed crystal is itself among the listed phases, one built by analogy with a form of YCuS₂.", "No moments survive from a start with parallel spins.", "The band gap is direct, at Γ. The conduction bands are as low at a point near k = (0, 0, 0.25), to within 0.01 eV. Here k is in the reciprocal axes of the conventional cell."], "on_the_method": {"known_error": "On compounds with a large volume per atom in our tests, it missed measured formation enthalpies by 0.06 eV per atom and volumes by 1.7% on average. Its competing phases and elements may have used any of our builds. Put on one zero, their energies agreed within 0.13 meV per atom in nine of ten, but about one magnetic run in fifty ended in another state."}}, "run_times": {"relaxation_and_ground_state": ["The learned potential PET-MAD, first guess at the structure, which DFT may not use (16 atoms): 14 s on 4 vCPUs (AMD EPYC).", "r²SCAN+rVV10 single point, 3 runs (16 atoms): from 22 s (24 k-points) to 40 s (84 k-points) on 4 vCPUs (Intel Xeon), summing to 96 s.", "r²SCAN+rVV10 single point (16 atoms, 96 k-points): 14 s on 16 vCPUs (Intel Xeon).", "r²SCAN+rVV10 relaxation (16 atoms, 48 k-points, 6 steps): 18 s on 16 vCPUs (Intel Xeon).", "r²SCAN+rVV10 single point with band energies, 3 runs (16 atoms, 64 k-points): from 15 s (bands at 8 k-points) to 28 s (bands at 90 k-points) on 16 vCPUs (Intel Xeon), summing to 62 s.", "r²SCAN+rVV10+SOC single point with band energies, 2 runs (16 atoms, 24 k-points): 28 s (bands at 13 k-points) and 43 s (with a search for the band edges over many further k-points) on 16 vCPUs (Intel Xeon).", "Together these used 51 vCPU-minutes."]}}